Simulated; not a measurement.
{"formula": "C10H6CuN4O4", "space_group": "P2_1/c", "property": "orbital make-up of the electronic states", "method": {"name": "r²SCAN+rVV10, with Löwdin's projections of the states", "program": "our DFT code", "known_error": "In our tests on 61 crystals, our DFT code and VASP agreed within 0.05 eV on a centre and 1 point on a share nine times in ten, but another choice of orbitals often changes a share by 10 to 60% of itself, and typically moves a centre by 0.1 eV, or by 0.3 for an early metal's d and 0.7 for a metal's p."}, "notes": ["Our DFT code projects the states on free atoms' orbitals, made orthogonal by Löwdin's method, and our own script averages over energy, so counts and shares are approximate.", "A shell's centre is the mean energy of the middle 80% of its filled states, over all its element's atoms, and its marks are the means around their 10% and 90% points. Its count includes its share of the bonds, so a formally empty shell has one too.", "What a shell has below the lowest energy that is counted, as in the 2s bands of N, O and F, is left out, so its count can be short.", "Energies are from the valence-band top, and states are counted down to −12 eV. A shell may have gaps between its marks, so its centre is a mean and needn't be a level. Weight in a distant band can pull a mark far out, and the centre too.", "The shares of the highest filled and the lowest empty state are means over any states that are degenerate with them. Those within 0.3 eV can differ, since a flatter band nearby can outweigh that state.", "The rest of the states lies in shells that aren't named, such as most elements' outer s, or in no orbital, as between the atoms. Most metals' empty p shells aren't projected on, so their neighbours' counts and shares take in part of that weight.", "The remaining notes are on the crystal's structure and ground state.", "r²SCAN binds monovalent Cu in oxides too weakly against divalent Cu and the metal, by about 0.1 eV for each Cu atom in our test against measurement. So it makes Cu₂O unstable against CuO and Cu, though the real one is stable.", "Without a U, the gap in r²SCAN+rVV10 of a compound with moments on an open d shell can be several times too narrow.", "r²SCAN+rVV10 can choose the wrong magnetic order, or give one to a crystal that really has none."], "caution": "The crystal's structure or ground state is in some doubt; see the notes after the results.", "values": {"filled_shells": {"Cu 3d": {"electrons_per_atom": 9.2, "centre_eV": -2.29, "lower_mark_eV": -4.7, "upper_mark_eV": -1.0}, "C 2p": {"electrons_per_atom": 2.2, "centre_eV": -5.71, "lower_mark_eV": -9.0, "upper_mark_eV": -2.2}, "O 2p": {"electrons_per_atom": 4.7, "centre_eV": -3.79, "lower_mark_eV": -7.7, "upper_mark_eV": -1.2}, "N 2p": {"electrons_per_atom": 3.3, "centre_eV": -4.62, "lower_mark_eV": -8.6, "upper_mark_eV": -1.6}, "H 1s": {"electrons_per_atom": 0.6, "centre_eV": -6.24, "lower_mark_eV": -9.0, "upper_mark_eV": -3.5}}, "shares_within_0.3_eV_of_the_valence_band_top_percent": {"O 2p": 36, "Cu 3d": 30, "N 2p": 23, "C 2p": 4, "H 1s": 1, "the rest": 8}, "shares_within_0.3_eV_of_the_conduction_band_bottom_percent": {"Cu 3d": 57, "O 2p": 19, "N 2p": 13, "C 2p": 3, "H 1s": 1, "the rest": 7}, "shares_of_the_highest_filled_state_percent": {"O 2p": 32, "Cu 3d": 28, "N 2p": 26, "C 2p": 4, "H 1s": 1, "the rest": 8}, "shares_of_the_lowest_empty_state_percent": {"Cu 3d": 59, "O 2p": 20, "N 2p": 11, "C 2p": 2, "H 1s": 1, "the rest": 7}, "other_spins_edge_below_the_valence_band_top_eV": 0.67, "other_spins_edge_above_the_conduction_band_bottom_eV": 0.34, "top_and_bottom_have_opposite_spins": true}, "structure": {"cell": {"a": 5.112, "b": 13.039, "c": 7.338, "beta": 91.19}, "sites": [["Cu", "2a", 0, 0, 0], ["C", "4e", 0.0174, 0.2274, 0.0474], ["C", "4e", 0.0842, 0.6762, 0.9904], ["C", "4e", 0.3241, 0.6714, 0.0825], ["C", "4e", 0.3344, 0.6559, 0.607], ["C", "4e", 0.4525, 0.5572, 0.6798], ["O", "4e", 0.3065, 0.0221, 0.157], ["O", "4e", 0.3289, 0.0574, 0.7467], ["N", "4e", 0.1093, 0.6438, 0.5122], ["N", "4e", 0.4498, 0.7446, 0.6417], ["H", "4e", -0.0202, 0.6082, 0.9455], ["H", "4e", 0.1967, 0.2163, 0.1267], ["H", "4e", 0.4168, 0.5985, 0.1128]], "relaxed_in": "r²SCAN+rVV10", "starting_structure": "a measured one from the Crystallography Open Database"}, "ground_state": {"method": "r²SCAN+rVV10", "program": "our DFT code", "energy_above_hull_meV_per_atom": 232, "magnetic_order": "ferromagnetic", "kind_of_order_is_decided_in_this_method": false}, "notes_on_the_results": {"notes": ["The remaining notes are on the crystal's structure and ground state.", "Its volume ends 6% smaller than in the measured structure from which it began. The calculation leaves out thermal and zero-point expansion.", "The magnetic order is undecided, since the lowest states are too close to rank with confidence."]}, "run_times": {"this_property": ["Our DFT code, r²SCAN+rVV10 single point with density of states (50 atoms, 60 k-points, 440-point k-mesh for the density of states, spin-polarised): 3.2 min on 16 vCPUs (Intel Xeon)."]}}